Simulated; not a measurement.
{"series": "Knocking SiCl off Si₀.₅Ge₀.₅(100)-(2×1), with one Cl on each dimer atom, from atom 52", "what_changes": "the kick's angle from the normal, at one azimuth", "about": "These values are gathered from the members' own records, and the series may have further members that aren't given here. A pair of members is compared in the methods that have both. The methods disagree on it if two put it in opposite orders, each by more than any stated margin, and it's otherwise too close to tell if one is within that margin. Signs are counted likewise. A percentage is null where the mean size is within the margin. Agreement between methods doesn't show that they're right.", "quantities": [{"quantity": "the least kick that takes it off, in eV", "methods_and_checks": ["Molecular dynamics in r²SCAN in VASP, on few k-points, with each threshold found to within 3%. Where surfaces are compared, each has one site, chosen for its few bonds to the host, and beside a foreign atom if any is. It needn't be the easiest site. A group's atoms all get the same velocity, and the threshold for a recoil of just one of them could be quite different. A sample was searched again in other functionals. Three thresholds in r²SCAN were checked against electron-beam damage. A threshold's largest part is the energy to free an atom, which was checked by 24 elements' cohesive energies, without zero-point or spin–orbit terms. In r²SCAN those are a mean of 0.36 eV (6%) off, and the differences between elements 0.51 eV (25%), of which 94% have the right sign. The three thresholds meet the marks that were set beforehand, and those differences miss theirs, of 20%. Neither check has a surface of this sort, so it's unchecked."], "members": [{"member": "0°", "r²SCAN": 7.35}, {"member": "25°", "note": "Its own record lists doubts.", "r²SCAN": 7.65}, {"member": "50°", "note": "SiCl₂ leaves. Its own record lists doubts.", "r²SCAN": 6.89}]}, {"quantity": "the frozen removal energy, in eV", "methods_and_checks": ["In VASP, on few k-points. The energy to take the kicked atoms far away with every atom frozen, theirs and the slab's, as single points on the r²SCAN structure. The slab and the free atoms are each neutral, and each the lowest that a few starting spins led to. The other methods start from r²SCAN's electronic states, and only rVV10 has long-range dispersion. Nothing relaxes, so it's more than a desorption energy. It can't be measured."], "members": [{"member": "0°", "r²SCAN": 5.61, "r²SCAN+rVV10": 5.88, "PBEsol": 5.48, "RPBE": 4.58, "HSE06": 5.65}, {"member": "25°", "note": "Its own record lists doubts.", "r²SCAN": 5.61, "r²SCAN+rVV10": 5.88, "PBEsol": 5.48, "RPBE": 4.58, "HSE06": 5.65}, {"member": "50°", "note": "Its own record lists doubts.", "r²SCAN": 5.61, "r²SCAN+rVV10": 5.88, "PBEsol": 5.48, "RPBE": 4.58, "HSE06": 5.65}], "agreement": {"margin": 0.1, "all methods": {"on_each_member's_sign": {"agree": 3, "disagree": 0}, "on_each_pair's_order": {"agree": 0, "disagree": 0, "too_close_to_tell": 3}}, "r²SCAN+rVV10 against r²SCAN": {"on_each_member's_sign": {"agree": 3, "disagree": 0}, "on_each_pair's_order": {"agree": 0, "disagree": 0, "too_close_to_tell": 3}, "mean_difference": 0.27, "mean_absolute_difference_as_percent_of_the_mean_size": 4.8, "mean_absolute_difference_in_changes_between_members_as_percent_of_their_mean_size": null}, "PBEsol against r²SCAN": {"on_each_member's_sign": {"agree": 3, "disagree": 0}, "on_each_pair's_order": {"agree": 0, "disagree": 0, "too_close_to_tell": 3}, "mean_difference": -0.13, "mean_absolute_difference_as_percent_of_the_mean_size": 2.3, "mean_absolute_difference_in_changes_between_members_as_percent_of_their_mean_size": null}, "RPBE against r²SCAN": {"on_each_member's_sign": {"agree": 3, "disagree": 0}, "on_each_pair's_order": {"agree": 0, "disagree": 0, "too_close_to_tell": 3}, "mean_difference": -1.03, "mean_absolute_difference_as_percent_of_the_mean_size": 18.4, "mean_absolute_difference_in_changes_between_members_as_percent_of_their_mean_size": null}, "HSE06 against r²SCAN": {"on_each_member's_sign": {"agree": 3, "disagree": 0}, "on_each_pair's_order": {"agree": 0, "disagree": 0, "too_close_to_tell": 3}, "mean_difference": 0.04, "mean_absolute_difference_as_percent_of_the_mean_size": 0.7, "mean_absolute_difference_in_changes_between_members_as_percent_of_their_mean_size": null}}}]}